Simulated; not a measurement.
{"formula": "Hf2TiPt4Sb4", "space_group": "I-42m", "property": "effective masses", "method": {"name": "r²SCAN without spin–orbit coupling or phonons, as the bare bands' conductivity masses, averaged over each edge's carriers at 300 K", "program": "The DFT code and BoltzTraP2 26.3.1", "known_error": "In our tests against HSE06 with spin–orbit coupling, r²SCAN's mean masses were 8% off for the electrons of 12 semiconductors and 13% off for the holes of nine, which were mostly too light."}, "notes": ["A carrier's mass is the harmonic mean over directions.", "The distance to the next band is the least at one k-point, among the states within 0.1 eV of the edge.", "Spin–orbit coupling on its heavy atoms can change the masses markedly.", "Values are capped at 50 mₑ. A heavier mass is only rough, and the interpolation's noise can make it far too light.", "Coordinates of k are in the reciprocal axes of the conventional cell."], "caution": "Some of these results are doubtful; see the notes after them.", "structure": {"cell": {"a": 6.305, "c": 12.387}, "sites": [["Hf", "4d", 0, 0.5, 0.25], ["Ti", "2a", 0, 0, 0], ["Pt", "8i", 0.2299, 0.2299, 0.1284], ["Sb", "4c", 0, 0.5, 0], ["Sb", "4e", 0, 0, 0.2685]], "relaxed_in": "r²SCAN", "starting_structure": "a calculated one from the Open Quantum Materials Database"}, "values": {"electron_mass_mₑ": 0.41, "electron_masses_by_direction_mₑ": {"in the ab plane": 0.32, "along c": 0.91}, "electron_density_of_states_mass_mₑ": 0.42, "effective_density_of_conduction_states_at_300_K_per_cm3": 6.9e+18, "conduction_bottom_at": "zone-boundary point k = (0, 0, 1)", "distance_to_the_next_conduction_band_eV": 0.12, "hole_mass_mₑ": 0.46, "hole_masses_by_direction_mₑ": {"in the ab plane": 0.3, "along c": "over 50"}, "hole_density_of_states_mass_mₑ": 1.5, "effective_density_of_valence_states_at_300_K_per_cm3": 4.8e+19, "valence_top_at": "zone-boundary point k = (0.5, 0.5, 0.5)", "distance_to_the_next_valence_band_eV": 0.19}, "ground_state": {"method": "r²SCAN", "program": "dft", "energy_above_hull_meV_per_atom": 4, "magnetic_order": "none"}, "notes_on_the_results": {"notes": ["Holes, whose edge lies at the zone-boundary point k = (0.5, 0.5, 0.5): 0.30 mₑ in the ab plane and over 93 along c, with a harmonic mean of 0.46. Their density-of-states mass, with all bands and valleys, is 1.54 mₑ. At the edge's own wavevector, the next band lies 0.80 eV lower. Among the states within 0.1 eV of the edge, that vertical distance falls to about 0.19 eV.", "With spin–orbit coupling the valence top is at Γ, so the holes' masses may differ from these.", "The remaining notes are on the crystal's structure and ground state.", "Without spin–orbit coupling, a narrow gap in r²SCAN of a compound of Sb, Te, Hg or Tl can be too wide as well as too narrow."]}, "run_times": {"this_property": ["r²SCAN single point with band energies (11 atoms, 36 k-points, bands at 27 k-points): 24 s on 4 vCPUs (AMD EPYC).", "r²SCAN single point with band energies, 5 runs (11 atoms, 36 k-points): from 19 s (bands at 150 k-points) to 46 s (bands at 320 k-points) on 16 vCPUs (AMD EPYC), summing to 2.8 min.", "BoltzTraP2, band interpolation and Boltzmann transport (11 atoms, 8 bands, 608 irreducible k-points): 15 s on 4 vCPUs (AMD EPYC).", "Together these used 47 vCPU-minutes."]}}